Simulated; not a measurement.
{"formula": "NbV4Ga", "space_group": "Cmmm", "property": "plasma frequency and Fermi velocity", "method": {"name": "r²SCAN", "program": "The DFT code and BoltzTraP2 26.3.1", "known_error": "In our tests on 28 metals, its plasma frequencies missed the measured ones by 13% in the median and were mostly too high, most of all in the magnets Fe and FeSn, at 1.7 and 2.6 times the measured."}, "notes": ["BoltzTraP2 interpolated the bands from 1331 irreducible k-points. The sums over the Fermi surface are at 300 K, without spin–orbit coupling. The plasma frequency is Drude's, unscreened. All electrons are taken to have one mean free path λ, which isn't calculated. Correlations that make electrons heavier are left out.", "These are the figures of the magnetic order that is given, and can change much with that order.", "The remaining notes are on the crystal's structure and ground state.", "r²SCAN can give a metal moments that are too large, or that the real one lacks, and can choose the wrong order."], "caution": "The crystal's structure or ground state is in some doubt; see the notes after the results.", "structure": {"cell": {"a": 4.366, "b": 9.308, "c": 4.322}, "sites": [["Nb", "2a", 0, 0, 0], ["V", "4i", 0, 0.3232, 0], ["V", "4j", 0, 0.1726, 0.5], ["Ga", "2c", 0.5, 0, 0.5]], "relaxed_in": "r²SCAN", "starting_structure": "a calculated one from the Alexandria database"}, "values": {"plasma_frequency_eV": 2.38, "rms_fermi_velocity_1e5_m_per_s": 1.96, "resistivity_times_mean_free_path_1e-16_ohm_m2": 19.1, "lowest_plasma_frequency_eV": 2.15, "highest_plasma_frequency_eV": 2.52, "resistivity_times_mean_free_path_along_best_axis_1e-16_ohm_m2": 16.4, "resistivity_times_mean_free_path_along_worst_axis_1e-16_ohm_m2": 24.0}, "ground_state": {"method": "r²SCAN", "program": "dft", "energy_above_hull_meV_per_atom": 95, "magnetic_order": "antiferromagnetic", "kind_of_order_is_decided_in_this_method": false}, "notes_on_the_results": {"notes": ["The plasma frequency is 2.52 eV along c, 2.45 along a and 2.15 along b, with a root mean square of 2.38. On their own k-mesh, these sums have 0.82 states per eV and atom at the Fermi level.", "The resistivity times λ is 16.4 × 10⁻¹⁶ Ω m² along c, 18.4 along a and 24.0 along b, with a harmonic mean of 19.1.", "The remaining notes are on the crystal's structure and ground state.", "The magnetic order is undecided, since the lowest states are too close to rank with confidence."]}, "run_times": {"this_property": ["r²SCAN single point with band energies, 9 runs (12 atoms, 576 k-points, spin-polarised): from 25 s (bands at 90 k-points) to 72 s (bands at 320 k-points) on 16 vCPUs (AMD EPYC), summing to 6.7 min.", "BoltzTraP2, band interpolation and Boltzmann transport, 4 runs (12 atoms, 20 bands): from 5 s (90 irreducible k-points) to 15 s (1,331 irreducible k-points) on 4 vCPUs (AMD EPYC), summing to 33 s.", "Together these used 1.8 vCPU-hours."]}}